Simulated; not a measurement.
{"material": "amorphous Ti₄₃Zr₃₀Si₂₇", "nominal_atomic_percent": {"Si": 27.0, "Ti": 43.0, "Zr": 30.0}, "how_its_cells_were_made": "The learned potential PET-MAD-S 1.6 cooled 6 melts of about 100 atoms (starting temperature 2300 to 2600 K) at 25 to 28 K/ps, with its pressure corrected to DFT's, to 45% of their starting temperature, and then to 300 K in a few ps. VASP, in r²SCAN at one k-point, without spin, then relaxed each glass's atoms and volume at 0 K. So fast a quench leaves more disorder than a real glass has, and the composition may really crystallise or unmix.", "cell": "Number 5 of 6. One cell's values scatter about the glass's.", "atoms_in_the_cell": {"Si": 27, "Ti": 43, "Zr": 30}, "structure": {"method": "A learned potential's quench, relaxed in r²SCAN by VASP.", "cubic_cell_side_angstrom": 12.157, "positions_angstrom": {"Si": [[0.75, 2.54, 7.25], [7.49, 6.06, 5.13], [10.54, 7.88, 9.19], [6.11, 2.45, 11.54], [11.18, 9.73, 5.13], [2.38, 5.39, 4.59], [3.2, 5.23, 1.77], [6.17, 3.09, 3.7], [3.59, 1.8, 7.66], [11.01, 5.52, 5.43], [2.59, 9.96, 9.36], [3.52, 0.15, 3.49], [4.52, 11.38, 12.13], [5.99, 1.59, 7.83], [7.08, 8.34, 8.33], [10.31, 2.18, 2.54], [7.11, 11.19, 5.48], [7.19, 7.49, 12.0], [1.78, 1.99, 11.04], [9.1, 3.97, 10.72], [10.04, 6.65, 2.07], [7.93, 4.5, 8.64], [0.64, 11.2, 1.5], [9.4, 1.0, 11.28], [9.85, 2.21, 5.0], [5.04, 8.49, 3.1], [3.64, 5.88, 8.32]], "Ti": [[8.84, 10.09, 3.9], [2.68, 0.95, 1.09], [3.56, 8.71, 11.47], [1.62, 6.85, 0.42], [5.21, 3.83, 9.07], [9.04, 8.86, 1.03], [2.27, 0.8, 5.72], [4.03, 11.43, 7.63], [10.98, 5.33, 9.48], [4.36, 8.5, 8.03], [8.45, 0.89, 6.72], [10.88, 11.87, 3.3], [0.9, 1.17, 3.11], [11.05, 7.4, 11.74], [3.76, 3.3, 12.11], [0.67, 7.53, 4.84], [6.29, 10.81, 3.16], [10.76, 10.71, 11.99], [1.98, 11.45, 11.36], [0.92, 9.23, 11.91], [1.3, 3.36, 1.34], [6.09, 6.08, 7.45], [6.18, 9.59, 0.69], [0.93, 4.64, 11.1], [9.31, 9.64, 7.11], [4.92, 6.93, 0.99], [5.48, 7.29, 10.14], [11.58, 7.74, 6.89], [3.2, 7.28, 6.12], [5.92, 4.28, 1.45], [2.4, 3.62, 9.13], [9.78, 7.57, 4.57], [8.37, 5.44, 0.64], [7.94, 1.02, 3.8], [6.56, 4.91, 11.05], [8.49, 6.6, 10.06], [8.27, 2.66, 0.76], [7.76, 2.08, 9.53], [7.03, 12.05, 11.31], [5.29, 10.1, 10.03], [2.61, 7.53, 3.04], [10.24, 3.41, 7.19], [3.58, 5.6, 11.0]], "Zr": [[0.95, 5.28, 7.17], [8.52, 9.54, 10.4], [3.99, 4.04, 6.28], [4.06, 10.07, 5.11], [11.91, 10.11, 9.39], [1.49, 0.39, 8.69], [9.75, 12.01, 8.92], [1.35, 10.62, 4.1], [0.24, 3.3, 4.7], [9.02, 4.49, 3.55], [11.5, 0.27, 6.3], [7.44, 7.39, 2.68], [5.62, 1.09, 1.74], [4.36, 1.01, 10.15], [11.73, 8.78, 2.38], [1.45, 9.84, 6.94], [1.41, 7.31, 9.49], [6.85, 11.14, 8.19], [11.75, 1.22, 0.39], [3.22, 10.07, 1.82], [5.31, 1.03, 5.31], [10.84, 4.29, 0.67], [8.68, 11.8, 1.46], [3.33, 2.92, 3.3], [11.41, 2.46, 9.69], [5.09, 5.79, 3.98], [7.28, 3.5, 6.2], [9.09, 6.47, 7.21], [0.29, 5.7, 2.8], [6.71, 8.55, 5.58]]}}, "density": {"method": "The volume that VASP's r²SCAN gave after the learned potential's quench.", "known_error": "Against 31 measured amorphous metals it was 3% high on average, and its root-mean-square error in a change was 9%.", "g_per_cm3": 5.13}, "resistivity": {"method": "Calculated by the Kubo–Greenwood formula, in r²SCAN without spin, by our plane-wave PAW DFT code, at 500 eV on a shifted 3×3×3 mesh. The formula's delta function is broadened to a half-width of 0.1 eV at 1/e of its height. The conductivity is averaged over the axes. The structure is VASP's relaxed one, with no thermal motion, so the temperature enters only by the Fermi function. Spin–orbit coupling, localisation beyond the cell, and a real sample's impurities, voids and surfaces are left out.", "known_error": "It narrowly missed our bar on 93 measured amorphous metals with under 40% of Mn, Fe and Co. It was about 10% low on average, and the root-mean-square error of the logarithm was 26% (32% among films), against 53% for one constant. By a split made afterwards, the 71 that are based on transition metals give 21% against 28%, with 83% of clearly different pairs in the right order, where our bar is 85%. All ten that measure over 300 µΩ cm came out at 0.4 to 0.7 of that. Only one of the 93 held nitrogen, and none was a boride or phosphide of an early transition metal.", "at_300_k_microohm_cm": 203.0, "at_other_broadenings_microohm_cm": {"0.05 eV": 207.0, "0.2 eV": 201.0, "0.4 eV": 192.0}, "notes_on_the_results": {"cautions": ["The ten checked alloys that were calculated at over 200 µΩ cm came out at 0.5 to 1.4 of their measured values, and mostly too low."]}}, "density_of_states": {"method": "Our sums over the same levels, in r²SCAN without spin, by our plane-wave PAW DFT code, each broadened by exp(−x²/s²) with s = 0.15 eV, and counting both spins.", "known_error": "It wasn't checked against measurements. A measured Sommerfeld coefficient is larger than the bare one, by the electrons' coupling to vibrations and spins.", "at_the_fermi_level_per_ev_and_atom": 0.92}, "run_times": ["r²SCAN ground state and Kubo–Greenwood sums in our DFT code (100 atoms): 220 s on 16 vCPUs (AMD EPYC)."]}